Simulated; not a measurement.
{"formula": "SrCa2Te3", "space_group": "Immm", "property": "point defect", "of": {"defect": "interstitial Sr"}, "method": {"name": "r²SCAN+rVV10 supercell at one k-point, searched from several starting structures in PBEsol, corrected for its size, and set against HSE06's band edges", "program": "VASP 6.6.1, with our DFT code for the band edges and the permittivity, and pydefect 0.10.1 for the correction"}, "notes": ["Charges from +2 to 0 were calculated, in a supercell of 48 atoms whose images lie 11.2 Å apart. There, at one mean-value k-point, away from Γ, VASP relaxed eleven defect structures with PBEsol, and then, with r²SCAN+rVV10, the best at each charge that the defect held. A relaxation stops, often at its first step in the second functional, once it is predicted to gain under 4 meV more in the first or 8 meV in the second, and that gain is counted. One that runs out of steps may have up to 50 meV left. The size correction (after Kumagai and Oba) uses a static permittivity of 11.0 to 11.6 by axis.", "Only its likeliest places were calculated, so a lower one may have been missed. Only the nearest neighbours are listed, so longer bonds may be left out.", "The remaining notes are on the crystal's structure and ground state.", "The gap in r²SCAN+rVV10 is typically 20 to 30% too narrow, by our tests.", "With spin–orbit coupling a gap in r²SCAN+rVV10 is usually too narrow, so it needn't be nearer the real one than the gap without."], "values": {"host_band_gap_eV": 2.33, "stable_charges": [2, 1, 0], "further_charges_may_be_stable": true, "transition_levels": [{"charges": "+2/+1", "above_valence_band_eV": 2.18, "below_conduction_band_eV": 0.15, "kind": "shallow donor"}, {"charges": "+1/0", "above_valence_band_eV": 2.29, "below_conduction_band_eV": 0.04, "kind": "shallow donor"}], "formation_energy_with_fermi_level_at_valence_band_top_eV": {"+2": -0.79, "+1": 1.39, "0": 3.68}, "formation_energy_with_fermi_level_in_mid_gap_eV": 1.54, "growth_for_these_energies": {"favours_the_defect": "most", "chemical_potentials_from_elements_at_0_K_eV": {"Sr": -0.23}, "in_equilibrium_with": ["the phases into which the crystal would decompose, in its place", "elemental Ca", "solid CaTe from the Materials Project", "solid SrTe from the Materials Project"]}, "opposite_growth": {"chemical_potentials_from_elements_at_0_K_eV": {"Sr": -4.08}, "in_equilibrium_with": ["the phases into which the crystal would decompose, in its place", "elemental Te", "solid SrTe from the Materials Project"], "adds_to_formation_energy_eV": 3.85}}, "structure": {"cell": {"a": 4.561, "b": 6.472, "c": 13.688}, "sites": [["Sr", "2a", 0, 0, 0], ["Ca", "4i", 0, 0, 0.3345], ["Te", "2d", 0.5, 0, 0.5], ["Te", "4j", 0.5, 0, 0.1738]], "relaxed_in": "r²SCAN+rVV10", "starting_structure": "a calculated one from the Alexandria database"}, "ground_state": {"method": "r²SCAN+rVV10", "program": "our DFT code", "energy_above_hull_meV_per_atom": 11, "magnetic_order": "none"}, "notes_on_the_results": {"notes": ["Aligned by the mean electrostatic potential, HSE06's valence-band top lies 0.24 eV below r²SCAN+rVV10's, and its conduction-band bottom 0.16 eV above r²SCAN+rVV10's, whose gap is 1.92 eV with the supercell's settings. These values leave out spin–orbit coupling, which narrows the ground state's gap by 0.27 eV. Unless it is said below, a deep level stays put while those edges move, so its depth changes by that edge's shift.", "The level (+2/+1) is shallow: no deeper state of its electron was found by a search that began in PBEsol, and a hydrogen-like model with a calculated band mass of 0.36 free-electron masses binds it by roughly 0.15 eV. The level (+1/0) is shallow: no deeper state of its electron was found by a search that began in PBEsol, and a hydrogen-like model with a calculated band mass of 0.36 free-electron masses binds it by roughly 0.039 eV.", "At a charge of +2, it has 6 Te at 3.14 to 3.61 Å and 1 Ca at 3.25 Å, and one Ca atom has moved 2.8 Å away from it.", "These energies put the crystal 11 meV per atom above its competing phases of other formulas, which is within the functional's error, so it is taken as level with them, which narrows the chemical potentials' range or fixes them. From its element at 0 K, whatever else that would form, it costs 0.23 eV less.", "No run was made at a negative charge, since the search stops where PBEsol shows no level of the defect's own for more electrons, so such a state isn't ruled out. At a charge of +2, four of the structures began with this Sr exchanged with a nearby Ca. Low-lying results were relaxed at neighbouring charges too. The promising ones were relaxed with r²SCAN+rVV10 too, and were to count only where they lay over 0.05 eV below the best other structure. In VASP's runs with r²SCAN+rVV10, those led to a lower structure than the rest of the search did, by 0.97 eV at +2. At +2 this Sr has taken the place of one Ca, and lies 0.42 Å from that site. So the defect is there really Sr on Ca's site, with an interstitial Ca 3.25 Å away. At +2 that Ca has 4 Te at 2.84 to 2.87 Å, 2 Sr at 3.25 Å and 2 Ca at 3.28 Å. No barrier between the forms was calculated, so a higher one may persist, with other levels. With a shallow or a trapped carrier, the defect keeps the form that it has at the charge which binds that carrier. The distortions that might trap a carrier at +2 were sought only on the Sr and the atoms nearest it, which needn't include the displaced Ca. Once this Sr has the site of one Ca, and that atom lies about 5.0 Å away or more, the two are taken as separate defects, and aren't counted here. Those may together cost less.", "Where this defect's charge is +2, an atom has left its site, or a carrier lies some way off, so the defect has no clear centre. The size correction's point charge is then put at whichever of several places, among the defect's parts, makes the correction largest. One point charge describes so extended a defect only roughly, so that energy and its levels are less sure.", "With the Fermi level less than 0.39 eV above the valence-band top its energy is below zero, so it would form until it had pushed the Fermi level back."], "on_the_method": {"known_error": "This sort of defect wasn't checked systematically, but donors' levels deeper than 0.1 eV were 0.4 eV from measured ones on average, and anion vacancies' 0.6 eV; formation energies were 0.5 eV off for Schottky and Frenkel pairs, nearly all in halides, and a like calculation of neutral oxygen vacancies was 0.8 eV off."}}, "run_times": {"this_property": ["Our DFT code, r²SCAN single point, 2 runs (6 atoms): 6 s (48 k-points) and 11 s (192 k-points) on 4 vCPUs (AMD EPYC).", "Our DFT code, r²SCAN single point with band energies, 3 runs (6 atoms, 48 k-points): from 11 s (bands at 18 k-points) to 15 s (bands at 38 k-points) on 4 vCPUs (AMD EPYC), summing to 39 s.", "Our DFT code, HSE06 single point with band energies (6 atoms, 48 k-points, bands at 2 k-points): 47 s on 16 vCPUs (Intel Xeon).", "Our DFT code, r²SCAN single point with band energies (6 atoms, 135 k-points, bands at 4 k-points): 7 s on 4 vCPUs (Intel Xeon).", "Our DFT code, r²SCAN DFPT Γ-point phonons, permittivity and Born charges with their ground state (6 atoms, 72 k-points, further k-points of its own for the field's response): 32 s on 16 vCPUs (Intel Xeon).", "pydefect, finite-size charge corrections, 12 runs: 1 to 4 s each on 4 vCPUs, summing to 37 s.", "Its runs, timed or not, include those on the perfect crystal, and any on an element, but not those behind its hull of competing phases."]}}